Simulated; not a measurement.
{"title": "Selective deposition: binding and first reactions of Mo(CO)₆ [hexacarbonylmolybdenum] on Si₀.₅Ge₀.₅(100)-(2×1), with one H on each dimer atom", "notation": "A star marks what is bound to the surface. CO is carbonyl.", "series": [{"series": "Selective deposition: Mo(CO)₆ [hexacarbonylmolybdenum] on each surface", "what_changes": "the surface"}, {"series": "Selective deposition: each precursor on Si₀.₅Ge₀.₅(100)-(2×1), with one H on each dimer atom", "what_changes": "the precursor"}], "method": {"slab": "The slab was cut from the bulk crystal, with 7 atomic layers and an H-capped back. The lowest 2 layers and their H are held. For this record DFT relaxed all but the 32 held atoms of the slab's 80 (Ge₂₈Si₂₈H₂₄), in a periodic cell of 11.07 by 11.07 Å at 90° (1.22 nm²) that is 32.5 Å high.", "dft": "Plane-wave PAW DFT, with a cutoff of 540 eV (around which the plane waves fade out), a 2×2 mesh of k-points shifted from Γ by 0.5 and 0.5 of a step, Gaussian smearing of 0.01 eV and a dipole correction. Each gas is one molecule in a box, at the same cutoff. Structures were converged on r²SCAN+rVV10's own forces, to 0.03 eV/Å unless a doubt says otherwise, by our optimiser, in which a learned potential only chooses the next point. Each energy is then a single point with a search for lower electronic states, magnetic ones included. The values in HSE06-D3(BJ), optB88-vdW, rev-vdW-DF2 and ωB97M-V are such single points on r²SCAN+rVV10's structures, and not those methods' own minima or saddles.", "search_for_poses": "Poses of the whole molecule were proposed by the learned potential PET-MAD-S 1.6.0 and another learned potential, from 240 starts and by brief heating. DFT relaxed 7 of the lowest. The bound state is the lowest that stayed whole, of those and of the reactions' own starts, and a lower one may exist.", "search_for_reactions": "The sorts of reaction were chosen by rule, from the molecule's groups and the face's sites. Each was searched with the potential PET-MAD (PET-MAD-S 1.6, learned from r²SCAN without spin), with D3(BJ) added, from many docked starts at a few sites of each kind and from the lowest poses, by climbing from half-made bonds and by driving them. A second search with a learned potential proposed further paths. DFT followed the likeliest paths of the likeliest sorts, going by their tops and by how firmly their products are held. A product is its own path's, and a lower one may lie at another site. A saddle has a negative curvature in DFT, and was followed down on both sides. No barrier was searched for between the gas, the bound state and a path's own start. A lower path, or another reaction altogether, may exist.", "warnings": "The optimiser's points go through the program's interface for dynamics, which can warn of a trajectory's energy whenever the search jumps to an unrelated structure. A real change of electronic state at a given structure shows against its single point, and is then listed as a doubt.", "states": "All of these are r²SCAN+rVV10's, unless a key names another method. An atom's number is its place in the cell, and a bonded neighbour is any atom within about 1.3 times the sum of the covalent radii, which at a saddle can be a mere contact. Energies count from the surface before the step, with any arriving gas far away. An imaginary wavenumber is from DFT's curvature along a direction that the optimiser's model gave, so its size is a lower limit. Bader's charges are left out where their basins were doubtful, and on a slab with covalent bonds between like atoms, where their signs can mislead. Löwdin's are on another scale, and are too positive by the electrons that their orbitals miss, as their mean shows. A slab's gap and edges are those of the whole thin slab at its k-points, surface states and underside included, so they aren't the material's own. Those points omit Γ, so they can overstate even the slab's gap, and serve only to compare states. Where a molecule has no bound empty level, its LUMO is a state of its box. The dipole is the whole cell's, and is positive where its positive end is on top. Lists of vibrations hold the other atoms still, and so can give a smaller imaginary one. Positions are those of the molecule and the atoms that hold it, with the vacuum along +z."}, "known_errors": ["This method's transition states missed our check against measurements: r²SCAN+rVV10 put 18 of 19, mostly of small molecules on silicon and metals, lower against the gas than experiments do, and was off by 0.38 eV on average (76% of their mean size, or 3.7 decades in a rate at 250 °C), and rev-vdW-DF2 by 0.30 eV (59%). A second check judged r²SCAN+rVV10's mean errors by pass marks that we fixed beforehand. Its measurements are mostly of small molecules, and its desorptions mostly of weakly bound ones, near 200 K. The 55 free-energy barriers to desorption from metals were 22% off, mostly too high, which passes, but is no better than guessing one value for all (rev-vdW-DF2 was 30% off, mostly too low, and misses). Without Au and Ag r²SCAN+rVV10's error is 32%, which would miss. The 31 on bare oxides and graphite were 18% off, which passes (rev-vdW-DF2 was 29% off, and misses). The 20 prefactors of desorption were 1.5 decades off, mostly too high, which only just passes, but is no better than guessing one value for all. The 16 free-energy barriers to a first reaction on metals were 26% off, mostly too low, which misses (rev-vdW-DF2 was 26% off, mostly too low, and misses). The 14 free-energy barriers to a layer's decomposition on metals were 51% off, mostly too high, which misses, and is no better than guessing one value for all (rev-vdW-DF2 was 50% off, and misses). The worst was four times too high, in a perfect layer that left its fragments no free site, and 3 more layers gave no value. The 10 chances that a precursor reacts at a collision were 4.2 decades off, too high in 8, which misses, and is no better than guessing one value for all (rev-vdW-DF2 was 4.0 decades off, too high in 8, and misses). About half of those references are our estimates from the dose that saturates a face, whereas the calculation is for its best site. The 12 chances that H₂ or CH₄ reacts at a collision with a metal were 1.6 decades off, too high in 12, which passes (rev-vdW-DF2 was 1.0 decades off, too high in 10, and passes). The 43 full layers' densities were 27% off, which misses. On metals the outcome was right for 42 of 43 molecules that react on heating, and 18 of 27 that leave whole, which misses. Another 5 of its slowest cases hadn't ended. No rate was checked for a precursor of Mo, Ru or Hf, on a native oxide, or for any precursor on a layer.", "In r²SCAN+rVV10, 39 bound states moved by 0.02 eV on average (1% of the binding), and by 0.2 eV at most. The tops of 34 fastest reactions moved by 0.11 eV (11% of the barrier): four were lower by 0.1 to 0.5 eV, and three were higher, the worst by 0.8 and 1.2 eV. Once a slower reaction's top fell by 0.5 eV, which made it the fastest. Both searches share their potentials and their rules for sites, so they can miss the same path.", "Outside the rates, energies are electronic ones, extrapolated to no smearing, with no zero-point, thermal or entropy terms and no spin–orbit coupling. They hold for this slab and coverage, and the slab's size wasn't varied for this case.", "The face is one ideal slab, without steps, defects or impurities other than any that its description names, and it carries one such molecule in each cell.", "These are calculated steps on ideal slabs, and no forecast of whether or where a film grows, even where the methods agree. A rule that we built on such steps called 22 of 50 published cases of selective deposition rightly (44%), where always saying “no selectivity” gets 25.", "Our H-terminated SiGe(100) is taken to keep all its H, but a dimer's loss of H₂ costs only 1.7 eV on average in r²SCAN+rVV10. So a hot face has some bare dimers, whose reactions are left out, and can outweigh those that are given."], "doubts": ["The alloy is one random arrangement, with each layer half Ge and every dimer Si–Ge, whereas Ge gathers at a real face."], "binding": {"value": {"quantity": "adsorption energy, which is negative where it binds. With its sign turned it's the barrier to desorption, if none lies in the way of adsorption", "eV": {"r²SCAN+rVV10": -0.43, "HSE06-D3(BJ)": -0.57, "optB88-vdW": -0.54, "rev-vdW-DF2": -0.36, "ωB97M-V": -0.52}, "agreement": "The slab's 5 methods with dispersion agree on the sign, and span 0.21 eV, or 49% of r²SCAN+rVV10's value."}, "relaxed_poses_above_the_lowest_in_r²SCAN+rVV10_eV": "0.00, 0.00, 0.00, 0.01, 0.01, 0.05, 0.05. These are the relaxations' own energies, before any search for a lower magnetic state.", "held_by": "no bond or hydrogen bond, going by distances", "shortest_distances_Å": {"its C to the face's H": 2.78}, "states": {"the surface alone": {"bonded_neighbours_Å": {"H77": "Si53 1.49", "H80": "Ge56 1.54"}, "loewdin_charges_e": {"H77": -0.05, "H80": -0.01, "mean of all atoms": 0.03}, "gap_eV": {"r²SCAN+rVV10": 1.68, "HSE06-D3(BJ)": 2.07}, "band_edges_from_the_vacuum_eV": {"r²SCAN+rVV10": {"highest_filled": -5.06, "lowest_empty": -3.38}, "HSE06-D3(BJ)": {"highest_filled": -5.27, "lowest_empty": -3.2}}, "dipole_e_Å": 0.01}, "the free molecule": {"bonded_neighbours_Å": {"Mo81": "C90 2.05, C82 2.05, C88 2.05, C86 2.05, C84 2.05, C92 2.05", "C82": "O83 1.14, Mo81 2.05", "C92": "O93 1.14, Mo81 2.05"}, "loewdin_charges_e": {"Mo81": 0.33, "C82": 0.24, "C92": 0.24, "mean of all atoms": 0.07}, "homo_lumo_gap_eV": {"r²SCAN+rVV10": 3.91, "HSE06-D3(BJ)": 4.64}}, "the bound molecule": {"bonded_neighbours_Å": {"H77": "Si53 1.49", "H80": "Ge56 1.54", "Mo81": "C90 2.05, C86 2.05, C88 2.06, C92 2.06, C82 2.06, C84 2.06", "C82": "O83 1.14, Mo81 2.06", "C92": "O93 1.14, Mo81 2.06"}, "loewdin_charges_e": {"H77": -0.08, "H80": -0.04, "Mo81": 0.34, "C82": 0.23, "C92": 0.23, "mean of all atoms": 0.04}, "gap_eV": {"r²SCAN+rVV10": 1.67, "HSE06-D3(BJ)": 2.07}, "dipole_e_Å": 0.02}}, "vibrations": {"method": "r²SCAN+rVV10, harmonic, with imaginary wavenumbers written as negative", "moving_atoms": "C6MoO6", "zero_point_energy_less_the_reactants_eV": 0.01, "wavenumbers_per_cm": [2159, 2064, 2062, 2044, 2034, 2021, 619, 617, 616, 527, 527, 526, 484, 484, 484, 422, 407, 405, 391, 387, 385, 344, 341, 341, 106, 99, 89, 80, 79, 76, 65, 62, 57, 51, 32, 28, 20, 15, 7]}, "positions_Å": "Si53 -0.55 6.06 15.12; Ge56 3.27 2.17 15.13; H77 -0.22 5.67 16.52; H80 2.85 2.51 16.57; Mo81 1.43 4.22 19.29; C82 2.89 2.77 19.33; O83 3.70 1.97 19.37; C84 0.41 3.22 20.78; O85 -0.15 2.66 21.59; C86 0.39 3.18 17.85; O87 -0.16 2.63 17.02; C88 2.49 5.30 20.68; O89 3.09 5.90 21.45; C90 2.40 5.18 17.76; O91 2.92 5.70 16.88; C92 -0.02 5.68 19.30; O93 -0.82 6.50 19.32"}, "reactions": [{"sort": "loss of its CO to the gas", "equation": "Mo(CO)₆ → Mo(CO)₅* + CO", "reacting_bonds": {"where_the_path's_search_began": "at a GeH bonded to one Ge and two Si", "bonds_to_break": ["Mo81–C82"], "pairs_that_the_search_drew_together": ["Mo81–H80", "Mo81–Ge56"], "bonds_free_to_break_or_stay": ["Ge56–H80"]}, "outcome": "One saddle was found on the path.", "values": [{"quantity": "barrier, from the bound molecule to the highest saddle", "eV": {"r²SCAN+rVV10": 1.38, "HSE06-D3(BJ)": 1.34, "optB88-vdW": 1.32, "rev-vdW-DF2": 1.36, "ωB97M-V": 1.36}, "agreement": "The slab's 5 methods with dispersion span 0.06 eV, or 4% of r²SCAN+rVV10's value."}, {"quantity": "energy of the highest saddle, from the reactants apart", "eV": {"r²SCAN+rVV10": 0.95, "HSE06-D3(BJ)": 0.77, "optB88-vdW": 0.78, "rev-vdW-DF2": 1.0, "ωB97M-V": 0.84}, "agreement": "The slab's 5 methods with dispersion agree on the sign, and span 0.23 eV, or 24% of r²SCAN+rVV10's value."}, {"quantity": "reaction energy with all the products on the surface, from the reactants apart", "eV": {"r²SCAN+rVV10": 0.3, "HSE06-D3(BJ)": 0.04, "optB88-vdW": 0.11, "rev-vdW-DF2": 0.33, "ωB97M-V": 0.0}, "agreement": "The slab's 5 methods with dispersion span 0.33 eV, or 110% of r²SCAN+rVV10's value."}, {"quantity": "reaction energy with the by-product in the gas, from the reactants apart", "eV": {"r²SCAN+rVV10": 0.5, "HSE06-D3(BJ)": 0.28, "optB88-vdW": 0.36, "rev-vdW-DF2": 0.52, "ωB97M-V": 0.24}, "agreement": "The slab's 5 methods with dispersion agree on the sign, and span 0.28 eV, or 56% of r²SCAN+rVV10's value."}, {"quantity": "desorption energy of the by-product, which includes the surface's relaxation afterwards, with no barrier searched for", "eV": {"r²SCAN+rVV10": 0.2, "HSE06-D3(BJ)": 0.24, "optB88-vdW": 0.25, "rev-vdW-DF2": 0.19, "ωB97M-V": 0.24}, "agreement": "The slab's 5 methods with dispersion agree on the sign, and span 0.06 eV, or 30% of r²SCAN+rVV10's value."}], "states": [{"state": "the path's start", "is": "a minimum", "energy_eV": -0.43, "lengths_Å": {"Mo81–C82": 2.06, "Mo81–H80": 3.55, "Mo81–Ge56": 5.02, "Ge56–H80": 1.54}, "bonded_neighbours_Å": {"Ge56": "H80 1.54, Si48 2.40, Si51 2.44, Ge41 2.44", "H80": "Ge56 1.54", "Mo81": "C86 2.05, C84 2.05, C90 2.06, C92 2.06, C82 2.06, C88 2.06", "C82": "O83 1.14, Mo81 2.06"}, "loewdin_charges_e": {"Ge56": 0.05, "H80": -0.04, "Mo81": 0.34, "C82": 0.23, "mean of all atoms": 0.04}, "gap_eV": {"r²SCAN+rVV10": 1.67, "HSE06-D3(BJ)": 2.07}, "dipole_e_Å": 0.02}, {"state": "the saddle", "is": "a saddle", "energy_eV": 0.95, "lengths_Å": {"Mo81–C82": 2.99, "Mo81–H80": 2.24, "Mo81–Ge56": 3.76, "Ge56–H80": 1.57}, "imaginary_wavenumber_per_cm": 103, "bonded_neighbours_Å": {"Ge56": "H80 1.57, Si48 2.41, Si51 2.44, Ge41 2.44", "H80": "Ge56 1.57", "Mo81": "C92 1.94, C86 2.03, C84 2.04, C90 2.05, C88 2.06", "C82": "O83 1.13"}, "loewdin_charges_e": {"Ge56": 0.08, "H80": -0.09, "Mo81": 0.37, "C82": 0.21, "mean of all atoms": 0.04}, "gap_eV": {"r²SCAN+rVV10": 1.64, "HSE06-D3(BJ)": 2.05}, "dipole_e_Å": -0.37}, {"state": "the path's end", "is": "a minimum", "energy_eV": 0.3, "lengths_Å": {"Mo81–C82": 6.21, "Mo81–H80": 1.84, "Mo81–Ge56": 2.93, "Ge56–H80": 1.68}, "bonded_neighbours_Å": {"Ge56": "H80 1.68, Si48 2.42, Si51 2.46, Ge41 2.45, Mo81 2.93", "H80": "Ge56 1.68, Mo81 1.84", "Mo81": "H80 1.84, C92 2.00, C86 2.04, C90 2.04, C88 2.05, C84 2.05, Ge56 2.93", "C82": "O83 1.13"}, "loewdin_charges_e": {"Ge56": 0.02, "H80": -0.04, "Mo81": 0.32, "C82": 0.24, "mean of all atoms": 0.04}, "gap_eV": {"r²SCAN+rVV10": 1.66, "HSE06-D3(BJ)": 2.06}, "dipole_e_Å": -0.28}, {"state": "the surface after the step", "is": "a minimum", "lengths_Å": {"Mo81–H80": 1.84, "Mo81–Ge56": 2.92, "Ge56–H80": 1.68}, "bonded_neighbours_Å": {"Ge56": "H80 1.68, Si48 2.42, Si51 2.46, Ge41 2.45, Mo81 2.92", "H80": "Ge56 1.68, Mo81 1.84", "Mo81": "H80 1.84, C92 2.00, C86 2.04, C90 2.04, C88 2.05, C84 2.05, Ge56 2.92"}, "loewdin_charges_e": {"Ge56": 0.02, "H80": -0.05, "Mo81": 0.32, "mean of all atoms": 0.04}, "gap_eV": {"r²SCAN+rVV10": 1.66, "HSE06-D3(BJ)": 2.06}, "band_edges_from_the_vacuum_eV": {"r²SCAN+rVV10": {"highest_filled": -5.5, "lowest_empty": -3.83}, "HSE06-D3(BJ)": {"highest_filled": -5.7, "lowest_empty": -3.64}}, "dipole_e_Å": -0.28}, {"state": "the leaving gas", "is": "a molecule of CO", "bonded_neighbours_Å": {"C82": "O83 1.13"}, "loewdin_charges_e": {"C82": 0.27, "mean of all atoms": 0.09}, "homo_lumo_gap_eV": {"r²SCAN+rVV10": 7.82, "HSE06-D3(BJ)": 9.19}}], "vibrations_at_its_top": {"method": "r²SCAN+rVV10, harmonic, with imaginary wavenumbers written as negative", "moving_atoms": "C6MoO6", "zero_point_energy_less_the_reactants_eV": -0.04, "wavenumbers_per_cm": [2147, 2116, 2048, 2012, 2000, 1994, 635, 607, 598, 561, 545, 536, 490, 481, 430, 411, 398, 387, 382, 364, 339, 233, 111, 98, 93, 87, 85, 82, 81, 73, 59, 56, 55, 45, 34, 28, 16, 11, -101]}, "positions_Å": {"the saddle": "Ge41 4.24 4.08 13.95; Si48 1.45 1.29 13.82; Si51 5.03 0.42 15.08; Ge56 3.30 2.14 15.10; H80 2.88 2.42 16.59; Mo81 2.66 3.43 18.57; C82 5.33 2.17 18.06; O83 6.19 1.90 18.74; C84 0.87 2.88 17.75; O85 -0.18 2.66 17.34; C86 2.74 5.05 17.36; O87 2.83 5.96 16.66; C88 2.68 1.75 19.77; O89 2.68 0.84 20.46; C90 4.24 4.24 19.60; O91 5.02 4.78 20.24; C92 1.58 4.38 19.87; O93 0.92 4.95 20.62", "the surface after the step": "Ge41 4.23 4.10 13.96; Si48 1.47 1.28 13.77; Si51 4.99 0.43 15.12; Ge56 3.25 2.18 15.14; H80 2.06 2.47 16.29; Mo81 2.77 2.80 17.95; C84 0.73 2.87 18.12; O85 -0.41 2.90 18.25; C86 2.83 4.77 17.43; O87 2.86 5.87 17.11; C88 2.74 0.79 18.35; O89 2.73 -0.33 18.57; C90 4.81 2.72 17.96; O91 5.95 2.65 18.03; C92 2.85 3.26 19.90; O93 2.86 3.52 21.01"}}], "rates": {"about": "Rates are by transition-state theory, from each named method's energies on r²SCAN+rVV10's structures, with a value for each temperature. The spread is the range of the methods' logarithms. rev-vdW-DF2 and optB88-vdW are close kin, so their agreement shows little. Gases are ideal, with their translation, rigid rotation, symmetry number and spin. Calculated vibrations are r²SCAN+rVV10's harmonic ones, of the whole molecule and of the surface's light atoms that it engages. A small imaginary one counts as real, and any under 50 cm⁻¹ is raised to that. Every site is taken to cover 0.2 nm², to match the calculated one, to ignore its neighbours and to trap each molecule that strikes it while it's empty. Desorption follows from that by detailed balance. “At once” marks a constant over kT/h, about 10¹³ s⁻¹, where this theory fails and no spread is given. A reaction's rate is how fast an unreacted site is converted for good, if that were its only reaction. A product can fall back until its by-product leaves, or until a further step uses it up, which is assumed to take a second. Only the time that a site spends unreacted is counted, so a rate can exceed that step's. The rate includes the wait for a molecule, so it can't exceed the collisions, and methods that all reach that limit may still differ on the barrier. Tunnelling, other conformers and a weakly bound molecule's free gliding are left out, so the spread isn't the whole error. These are single steps on an ideal face, and not rates of growth.", "celsius": [150, 250, 350, 450], "gas_pressure_Pa": 10, "log10_collisions_with_a_site_per_second": [4.2, 4.2, 4.1, 4.1], "the_whole_molecule": {"vibrations": "calculated", "entropy_of_adsorption_J_per_mol_K_at_250_C_and_1_bar": -167, "desorption": {"log10_rate_constant_per_second": {"r²SCAN+rVV10": [12.8, "at once", "at once", "at once"], "rev-vdW-DF2": ["at once", "at once", "at once", "at once"], "optB88-vdW": [11.5, 12.5, "at once", "at once"], "HSE06-D3(BJ)": [11.1, 12.2, 12.9, "at once"], "ωB97M-V": [11.7, 12.7, "at once", "at once"]}}, "log10_share_of_sites_taken_if_it_did_not_react": {"r²SCAN+rVV10": [-8.6, -9.4, -9.9, -10.3], "rev-vdW-DF2": [-9.4, -10.1, -10.5, -10.8], "optB88-vdW": [-7.3, -8.4, -9.0, -9.5], "HSE06-D3(BJ)": [-6.9, -8.0, -8.8, -9.3], "ωB97M-V": [-7.5, -8.5, -9.2, -9.6], "spread": [2.5, 2.1, 1.7, 1.5]}}, "reactions": [{"equation": "Mo(CO)₆ → Mo(CO)₅* + CO", "vibrations": "calculated", "over_its_transition_state_from_the_bound_molecule": {"log10_prefactor_per_second_at_250_C": 13.7, "arrhenius_activation_energy_eV_at_250_C": {"r²SCAN+rVV10": 1.37, "rev-vdW-DF2": 1.34, "optB88-vdW": 1.3, "HSE06-D3(BJ)": 1.32, "ωB97M-V": 1.34}, "log10_rate_constant_per_second": {"r²SCAN+rVV10": [-2.6, 0.5, 2.6, 4.2], "rev-vdW-DF2": [-2.3, 0.8, 2.8, 4.3], "optB88-vdW": [-1.8, 1.2, 3.2, 4.6], "HSE06-D3(BJ)": [-2.1, 1.0, 3.0, 4.5], "ωB97M-V": [-2.3, 0.8, 2.9, 4.4], "spread": [0.8, 0.7, 0.6, 0.4]}}, "log10_reverse_rate_constant_per_second": {"r²SCAN+rVV10": [3.6, 5.1, 6.2, 6.9], "rev-vdW-DF2": [3.5, 5.1, 6.1, 6.9], "optB88-vdW": [3.4, 5.0, 6.0, 6.8], "HSE06-D3(BJ)": [2.8, 4.5, 5.6, 6.4], "ωB97M-V": [1.4, 3.4, 4.7, 5.6], "spread": [2.2, 1.7, 1.5, 1.3]}, "desorption_of_its_by_product": {"log10_prefactor_per_second_at_250_C": 13.8, "arrhenius_activation_energy_eV_at_250_C": {"r²SCAN+rVV10": 0.11, "rev-vdW-DF2": 0.1, "optB88-vdW": 0.16, "HSE06-D3(BJ)": 0.15, "ωB97M-V": 0.15}, "log10_rate_constant_per_second": {"r²SCAN+rVV10": [12.5, 12.7, 12.9, 13.0], "rev-vdW-DF2": [12.7, 12.9, 13.0, 13.1], "optB88-vdW": [11.9, 12.3, 12.5, 12.7], "HSE06-D3(BJ)": [12.0, 12.4, 12.6, 12.7], "ωB97M-V": [12.0, 12.4, 12.6, 12.7], "spread": [0.8, 0.6, 0.5, 0.4]}}, "log10_chance_that_a_colliding_molecule_reacts_before_it_leaves": {"r²SCAN+rVV10": [-15.4, -13.0, -11.4, -10.2], "rev-vdW-DF2": [-15.9, -13.5, -11.8, -10.5], "optB88-vdW": [-13.3, -11.4, -10.0, -9.0], "HSE06-D3(BJ)": [-13.2, -11.2, -9.9, -8.9], "ωB97M-V": [-14.0, -11.9, -10.4, -9.4], "spread": [2.7, 2.3, 1.9, 1.6]}, "log10_rate_per_site_per_second": {"r²SCAN+rVV10": [-11.2, -8.9, -7.3, -6.1], "rev-vdW-DF2": [-11.7, -9.3, -7.7, -6.4], "optB88-vdW": [-9.1, -7.2, -5.9, -4.9], "HSE06-D3(BJ)": [-9.0, -7.1, -5.8, -4.8], "ωB97M-V": [-9.8, -7.7, -6.3, -5.3], "spread": [2.7, 2.2, 1.9, 1.6]}}]}, "run_times": ["placing of the adsorbate's starts, by geometry alone: 5 s on 4 vCPUs (Intel Xeon).", "relaxations with a learned potential, and not DFT, 2 runs (93 atoms): 2 to 52 s each on one shared H100.", "anneals by molecular dynamics, and relaxations with a learned potential, and not DFT, 2 runs (91 to 93 atoms): 39 to 62 s each on one shared H100.", "search for poses with the learned potential PET-MAD-S 1.6.0 and D3 (93 atoms): 1,202 s on 16 vCPUs (AMD EPYC).", "r²SCAN+rVV10 relaxation, with the learned potential PET-MAD choosing the steps, 11 runs (80 to 93 atoms): 86 to 573 s each on 16 vCPUs (AMD EPYC, Intel Xeon).", "r²SCAN+rVV10 single point, with a search for lower electronic states, 8 runs (80 to 93 atoms): 87 to 424 s each on 16 vCPUs (AMD EPYC, Intel Xeon).", "r²SCAN+rVV10 relaxation of a molecule in the DFT code, with the learned potential PET-MAD choosing the steps, 2 runs (2 to 13 atoms): 16 to 85 s each on 8 vCPUs (AMD EPYC).", "r²SCAN+rVV10 single point of a molecule in the DFT code, with a search for lower electronic states, 2 runs (2 to 13 atoms): 14 to 46 s each on 8 vCPUs (AMD EPYC).", "search for the step's paths with the learned potential PET-MAD and D3(BJ) (93 atoms): 3,125 s on 16 vCPUs (AMD EPYC).", "first guesses at the step's saddles with the learned potential PET-MAD and D3(BJ) (93 atoms): 376 s on 16 vCPUs (AMD EPYC).", "searches for saddles and their ends with a learned potential, and not DFT, 3 runs (93 atoms): 32 to 148 s each on one shared H100.", "turning groups about their bonds, with no energies: 2 s on 4 vCPUs (Intel Xeon).", "checks of the proposed structures with the learned potential PET-MAD and D3(BJ) (93 atoms): 104 s on 8 vCPUs (Intel Xeon).", "r²SCAN+rVV10 search for saddles and their ends in the DFT code, with the learned potential PET-MAD choosing the steps (93 atoms): 2,191 s on 32 vCPUs (AMD EPYC).", "rev-vdW-DF2 single point of a molecule in the DFT code, with a search for lower electronic states, 2 runs (2 to 13 atoms): 12 to 25 s each on 8 vCPUs (AMD EPYC, Intel Xeon).", "optB88-vdW single point of a molecule in the DFT code, with a search for lower electronic states, 2 runs (2 to 13 atoms): 10 to 25 s each on 8 vCPUs (AMD EPYC).", "HSE06-D3(BJ) single point of a molecule in the DFT code, with a search for lower electronic states (13 atoms): 9 s on one H200.", "ωB97M-V single point of a molecule in the DFT code, with a search for lower electronic states (13 atoms): 17 s on one H200.", "HSE06-D3(BJ) single point of a molecule in the DFT code, with a search for lower electronic states (2 atoms): 10 s on 8 vCPUs (AMD EPYC).", "ωB97M-V single point of a molecule in the DFT code, with a search for lower electronic states (2 atoms): 24 s on 8 vCPUs (AMD EPYC).", "rev-vdW-DF2 single point, with a search for lower electronic states, 2 runs (80 to 93 atoms): 64 to 230 s each on 16 vCPUs (AMD EPYC, Intel Xeon).", "optB88-vdW single point, with a search for lower electronic states, 2 runs (80 to 93 atoms): 170 to 205 s each on 16 vCPUs (Intel Xeon).", "HSE06-D3(BJ) single point, with a search for lower electronic states, 2 runs (80 to 93 atoms): 736 to 1,139 s each on 16 vCPUs (Intel Xeon).", "ωB97M-V single point, with a search for lower electronic states (80 atoms): 1,925 s on 16 vCPUs (AMD EPYC).", "rev-vdW-DF2 single points on 4 structures in the DFT code, with a search for lower electronic states (93 atoms): 525 s on 16 vCPUs (Intel Xeon).", "optB88-vdW single points on 4 structures in the DFT code, with a search for lower electronic states (93 atoms): 298 s on 16 vCPUs (AMD EPYC).", "HSE06-D3(BJ) single points on 4 structures in the DFT code, with a search for lower electronic states (93 atoms): 2,576 s on 16 vCPUs (AMD EPYC).", "a run of the DFT code that needed more memory, 2 runs (91 to 93 atoms): 1,646 to 2,370 s each on 16 vCPUs (AMD EPYC, Intel Xeon).", "ωB97M-V single points on 4 structures in the DFT code, with a search for lower electronic states (93 atoms): 5,869 s on 32 vCPUs (AMD EPYC).", "r²SCAN+rVV10 force constants by finite differences in the DFT code, 5 runs (80 to 93 atoms): 203 to 4,671 s each on 16 vCPUs (AMD EPYC, Intel Xeon).", "r²SCAN+rVV10 force constants by finite differences in the DFT code, 2 runs (2 to 13 atoms): 30 to 432 s each on 8 vCPUs (AMD EPYC).", "ωB97M-V single point, with a search for lower electronic states (93 atoms): 2,045 s on 32 vCPUs (AMD EPYC)."]}